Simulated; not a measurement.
{"material": "amorphous Bi₅₃Hf₂₄Pb₁₄Ti₉ oxide", "family": "optical oxide films and glasses", "design": {"base": "Bi", "second": "Pb", "second_percent": 14, "third": "Hf", "third_percent": 24, "fourth": "Ti", "fourth_percent": 9}, "nominal_atomic_percent": {"Bi": 20.42, "Hf": 9.25, "O": 61.46, "Pb": 5.39, "Ti": 3.47}, "method": "One cell of this glass, which learned potentials quenched from the melt and DFT then relaxed. One cell's values scatter about the glass's. Springs kept the hot anions from pairing. So fast a quench leaves more disorder than a real glass has, and the composition may really crystallise or unmix. VASP then calculated the cells in r²SCAN+rVV10 at one k-point, without spin. A cell counts as relaxed if no force is over 0.15 eV/Å. A learned potential proposes how the ions follow a strain or a field, and directions in which it slides are pinned. That can leave one cell's modulus a fifth too high. The moduli are Voigt's averages, an upper bound. Neighbours are counted within 1.32 times the cation's usual distance to its three nearest anions, and their means are over the cations. The mean bond length averages each kind of bond's median. The formation energy is from the elements' crystals and molecules, whose runs had their own cutoff and k-meshes, with no correction. The electrons' responses are plain r²SCAN's. The spectrum is of independent electrons on a finer mesh, with the empty bands raised by HSE06's shift. Tauc's line is fitted where α is 30,000 to 200,000 per cm, and no gap is given where it ends well below the cells' lowest transitions. The index is at 633 nm, from ε∞ in a finite field, with that spectrum's dispersion.", "check_against_measurements": {"summary": "Against measurements on dense films and bulk glasses of oxides and oxynitrides, this method's mean error, and its root-mean-square error in a change, were: density 1% low and 5% (45 cases); Young's modulus 18% low and 21% (29 cases); index 1% high and 3% (34 cases); dielectric constant κ 3% low and 37% (76 cases); Tauc gap 13% low and 23% (31 cases, and 1 with no value). Over amorphous materials of all sorts, they were 1% high and 2% for 50 bond lengths, and 1% high and 13% for 53 coordination numbers. No formation energy or thermal conductivity was compared.", "properties": {"density": {"bar": "met", "least_change_taken_as_resolved": "12%"}, "Young's modulus": {"bar": "missed, with an error in a change of 21% (23% among films), against a bar of 11% and 64% for predicting no change", "least_change_taken_as_resolved": "26%"}, "refractive index": {"bar": "missed, with an error in a change of 4.1% among films, against a bar of 3.5% and 19% for predicting no change", "least_change_taken_as_resolved": "7%"}, "dielectric constant κ": {"bar": "missed, with an error in a change of 37% (45% among films), against a bar of 15% and 90% for predicting no change", "least_change_taken_as_resolved": "57%"}, "Tauc gap": {"bar": "missed, with an error in a change of 23%, against a bar of 9% and 39% for predicting no change", "least_change_taken_as_resolved": "26%"}, "mean bond length": {"bar": "missed, with an error in a change of 2.7% among films, against a bar of 2% and 22% for predicting no change", "least_change_taken_as_resolved": "4%"}, "mean coordination number": {"bar": "missed, with an error in a change of 13% (15% among films), against a bar of 10% and 69% for predicting no change", "least_change_taken_as_resolved": "17%"}}}, "atoms_in_the_cell": {"Bi": 20, "Hf": 9, "O": 61, "Pb": 5, "Ti": 4}, "density_g_per_cm3": 8.296, "youngs_modulus_gpa": 52.659, "mean_coordination": 5.184, "mean_bond_length_angstrom": 2.202, "formation_energy_ev_per_atom": -2.185, "bulk_modulus_gpa": 46.612, "shear_modulus_gpa": 20.073, "hse06_gap_between_levels_at_gamma_ev": 3.53, "failures": ["It gave no response to a field. The electrons didn't reach self-consistency."], "structure_from_the_learned_potential": {"cubic_cell_side_angstrom": 11.797, "positions_angstrom": {"Bi": [[2.31, 6.188, 9.781], [4.934, 3.025, 6.374], [5.885, 9.165, 11.44], [9.82, 11.111, 5.28], [5.785, 6.203, 8.611], [8.983, 5.741, 2.955], [2.229, 3.444, 0.923], [10.096, 1.997, 8.442], [11.414, 6.324, 5.71], [9.056, 0.704, 1.999], [1.061, 0.87, 3.537], [7.707, 2.437, 10.945], [1.378, 2.757, 7.329], [0.972, 9.151, 3.925], [5.21, 1.346, 1.538], [0.569, 10.279, 7.579], [4.031, 7.541, 5.441], [7.011, 9.077, 4.194], [2.334, 0.628, 9.971], [10.506, 2.971, 4.863]], "Hf": [[2.249, 4.597, 4.161], [4.477, 3.37, 10.098], [3.146, 6.877, 1.41], [5.338, 4.391, 3.145], [10.624, 5.533, 8.718], [9.033, 7.87, 11.38], [6.596, 5.389, 0.561], [3.715, 9.205, 8.556], [9.834, 10.734, 10.361]], "O": [[9.839, 6.403, 10.316], [7.905, 10.032, 5.842], [0.241, 11.061, 4.669], [10.387, 10.519, 8.384], [1.836, 9.42, 9.164], [8.447, 9.313, 1.093], [10.734, 9.036, 11.045], [0.918, 0.829, 1.379], [11.348, 7.145, 7.64], [7.008, 7.271, 11.6], [2.014, 5.484, 2.31], [0.586, 5.089, 9.59], [8.505, 4.829, 0.662], [4.298, 11.126, 1.096], [11.554, 9.194, 2.247], [9.944, 3.705, 9.627], [4.854, 10.204, 3.842], [11.789, 11.582, 10.487], [6.119, 7.742, 5.506], [4.601, 8.496, 1.214], [10.161, 2.267, 0.566], [0.342, 3.928, 3.983], [6.922, 5.734, 2.746], [4.545, 10.864, 9.163], [8.903, 0.865, 9.824], [6.939, 0.858, 0.383], [5.272, 0.862, 6.575], [0.949, 2.181, 10.82], [6.135, 3.451, 1.452], [9.278, 10.584, 3.302], [8.76, 5.806, 7.803], [8.739, 5.016, 5.078], [6.01, 2.066, 9.61], [3.498, 3.357, 2.809], [11.163, 4.487, 6.827], [4.208, 7.354, 7.562], [1.407, 0.525, 8.007], [10.692, 1.309, 3.362], [3.406, 9.726, 6.614], [4.168, 4.854, 8.723], [2.735, 8.254, 2.783], [10.097, 11.514, 0.518], [6.347, 4.823, 6.958], [8.935, 7.806, 3.693], [3.902, 2.211, 0.017], [2.211, 10.695, 3.027], [1.957, 7.265, 11.66], [5.891, 3.075, 4.514], [3.079, 4.671, 11.158], [8.608, 2.797, 7.157], [10.611, 9.253, 5.878], [1.683, 6.079, 5.447], [4.74, 5.701, 1.45], [2.687, 3.09, 5.66], [6.087, 4.618, 10.581], [9.885, 7.212, 1.329], [0.015, 1.768, 5.979], [4.724, 8.102, 10.006], [3.228, 2.281, 8.927], [8.315, 9.406, 10.129], [4.157, 5.453, 4.471]], "Pb": [[0.93, 9.466, 0.046], [6.362, 0.102, 8.364], [9.057, 8.629, 7.442], [3.718, 11.546, 5.429], [10.628, 4.559, 0.028]], "Ti": [[11.567, 1.128, 0.04], [3.846, 9.916, 2.356], [8.135, 4.57, 6.699], [9.673, 8.867, 2.301]]}}, "structure_relaxed_by_dft": {"cubic_cell_side_angstrom": 11.694, "positions_angstrom": {"Bi": [[2.286, 6.123, 9.6], [4.898, 3.002, 6.298], [5.944, 9.15, 11.368], [9.692, 11.019, 5.282], [5.739, 6.195, 8.511], [8.98, 5.676, 2.888], [2.152, 3.352, 0.877], [10.032, 1.892, 8.351], [11.297, 6.335, 5.635], [8.935, 0.697, 2.0], [1.044, 0.92, 3.612], [7.691, 2.457, 10.894], [1.379, 2.723, 7.314], [0.983, 9.088, 3.91], [5.161, 1.31, 1.529], [0.536, 10.152, 7.429], [3.928, 7.427, 5.386], [6.926, 8.888, 4.197], [2.422, 0.522, 9.834], [10.317, 2.971, 4.872]], "Hf": [[2.215, 4.516, 4.119], [4.438, 3.369, 10.016], [3.102, 6.785, 1.328], [5.313, 4.338, 3.116], [10.551, 5.434, 8.604], [9.026, 7.765, 11.277], [6.552, 5.371, 0.548], [3.635, 9.162, 8.463], [9.746, 10.666, 10.263]], "O": [[9.89, 6.306, 10.258], [7.782, 9.93, 5.835], [0.297, 10.973, 4.813], [10.23, 10.528, 8.249], [1.803, 9.344, 9.138], [8.345, 9.207, 1.08], [10.671, 8.963, 10.916], [0.959, 0.954, 1.419], [11.268, 7.095, 7.61], [6.993, 7.21, 11.461], [1.985, 5.45, 2.303], [0.641, 4.884, 9.363], [8.477, 4.837, 0.638], [4.239, 11.009, 1.0], [11.44, 9.226, 2.237], [9.842, 3.632, 9.54], [4.859, 10.096, 3.759], [11.667, 11.555, 10.362], [6.036, 7.625, 5.616], [4.602, 8.383, 1.198], [9.992, 2.234, 0.566], [0.313, 3.872, 3.945], [6.892, 5.704, 2.714], [4.278, 10.945, 9.07], [8.758, 0.834, 9.748], [6.901, 0.798, 0.376], [5.345, 0.86, 6.518], [0.88, 2.281, 10.812], [6.13, 3.391, 1.402], [9.092, 10.466, 3.309], [8.626, 5.739, 7.836], [8.72, 5.052, 5.078], [5.978, 2.101, 9.514], [3.49, 3.304, 2.815], [10.993, 4.447, 6.717], [4.025, 7.277, 7.51], [1.447, 0.487, 7.88], [10.575, 1.205, 3.396], [3.273, 9.666, 6.533], [4.07, 4.835, 8.629], [2.653, 8.205, 2.66], [10.01, 11.385, 0.535], [6.28, 4.752, 6.895], [8.911, 7.722, 3.69], [3.856, 2.176, 11.685], [2.221, 10.654, 3.05], [1.897, 7.22, 11.505], [5.939, 3.02, 4.456], [3.065, 4.693, 11.092], [8.574, 2.742, 7.016], [10.505, 9.118, 5.828], [1.695, 6.027, 5.414], [4.717, 5.628, 1.447], [2.63, 2.985, 5.582], [6.029, 4.656, 10.434], [9.881, 7.158, 1.338], [11.598, 1.739, 6.01], [4.8, 8.152, 9.835], [3.224, 2.253, 8.824], [8.245, 9.297, 10.03], [4.151, 5.349, 4.496]], "Pb": [[0.983, 9.398, 0.019], [6.291, 0.111, 8.371], [8.898, 8.544, 7.436], [3.747, 11.477, 5.347], [10.631, 4.504, 0.007]], "Ti": [[11.477, 1.142, 0.064], [3.813, 9.815, 2.286], [8.069, 4.529, 6.66], [9.591, 8.825, 2.301]]}}, "run_times": ["melt and quench on the learned potential PET-MAD-S 1.6 (with VASP's single points, to correct its pressure), 6 runs (96 to 99 atoms): 6,926 to 16,903 s each on 4 vCPUs (AMD EPYC).", "r²SCAN+rVV10 relaxation in VASP, 6 runs (96 to 99 atoms): 633 to 4,868 s each on 16 vCPUs (AMD EPYC, Intel Xeon).", "r²SCAN response to a field in VASP, with no result, 2 runs: 12,154 to 19,365 s each on 16 vCPUs (AMD EPYC).", "r²SCAN+rVV10 elastic constants in VASP, 6 runs (96 to 99 atoms): 931 to 2,080 s each on 16 vCPUs (AMD EPYC, Intel Xeon).", "HSE06 levels in VASP, 4 runs (96 to 99 atoms): 199 to 614 s each on 16 vCPUs (AMD EPYC, Intel Xeon).", "r²SCAN optical spectrum in VASP, 4 runs (96 to 99 atoms): 620 to 1,226 s each on 16 vCPUs (AMD EPYC, Intel Xeon).", "r²SCAN response to a field in VASP, 2 runs (96 to 98 atoms): 974 to 4,680 s each on 16 vCPUs (AMD EPYC, Intel Xeon).", "r²SCAN response to a field in VASP (again, by damped steps, as the Born charges had missed their sum rule) (98 atoms): 1,230 s on 16 vCPUs (Intel Xeon).", "r²SCAN+rVV10 force constants in VASP (98 atoms): 874 s on 16 vCPUs (Intel Xeon).", "r²SCAN response to a field in VASP (again, by damped steps, as the Born charges had missed their sum rule), with no result: 4,794 s on 16 vCPUs (AMD EPYC)."]}